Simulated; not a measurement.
{"formula": "MgAlON", "space_group": "Pca2_1", "property": "Pockels effect", "method": {"name": "r²SCAN perturbation theory for χ⁽²⁾, the Raman tensors, the Born charges and the vibrations at Γ, in a clamped cell at 0 K and at low optical frequency", "program": "The DFT code, with our own scripts for combining those by Veithen, Gonze and Ghosez's formula", "known_error": "In our tests on ten bulk crystals with gaps over 1.5 eV in r²SCAN, a main entry was typically 16% from the measured one and 0.6 to 1.3 times it, but three or four times off against films of AlN and GaN, and other entries were rougher."}, "notes": ["r is in Voigt's notation, with x, y and z along a, b and c. Symmetry gives the entries that aren't listed, and all change sign in the inverted crystal.", "Each largest value is over all polarisations of the light and directions of the field. The field's sense, which isn't given, is the one that makes r positive, and its parts' signs follow that.", "A field E changes the refractive index n by −n³rE/2.", "The remaining notes are on the crystal's structure and ground state.", "The gap in r²SCAN is typically 20 to 30% too narrow, by our tests."], "structure": {"cell": {"a": 5.525, "b": 6.355, "c": 5.062}, "sites": [["Mg", "4a", 0.0829, 0.1343, 0], ["Al", "4a", 0.0867, 0.6143, 0.0067], ["O", "4a", 0.067, 0.1382, 0.6016], ["N", "4a", 0.0975, 0.6105, 0.6374]], "relaxed_in": "r²SCAN", "starting_structure": "a calculated one from the Open Quantum Materials Database"}, "values": {"largest_r_pm_per_V": 2.64, "largest_n3r_pm_per_V": 18.2, "largest_n3r_over_the_permittivity_along_the_field_pm_per_V": 2.31, "of_the_largest_r": {"light_polarised": "along c", "field": "along c", "electrons_part_pm_per_V": 0.9, "ions_part_pm_per_V": 1.74, "clamped_permittivity_along_the_field": 7.86, "vibrations_that_give_most": [{"frequency_cm-1": 448, "part_pm_per_V": 0.83, "kinetic_energy": "65% on O and 27% on Mg"}, {"frequency_cm-1": 690, "part_pm_per_V": 0.74, "kinetic_energy": "67% on N and 25% on Al"}, {"frequency_cm-1": 582, "part_pm_per_V": 0.24, "kinetic_energy": "48% on N, 25% on O, 14% on Al and 13% on Mg"}]}, "r_pm_per_V": {"r33": -2.64, "r23": 1.03, "r13": 1.01, "r42": 0.81, "r51": 0.75}, "electrons_parts_pm_per_V": {"r33": -0.9, "r23": 0.19, "r13": 0.09, "r42": 0.18, "r51": 0.09}, "ions_parts_pm_per_V": {"r33": -1.74, "r23": 0.84, "r13": 0.92, "r42": 0.64, "r51": 0.66}, "refractive_indices_for_light_polarised": {"along a": 1.868, "along b": 1.835, "along c": 1.901}}, "ground_state": {"method": "r²SCAN", "program": "dft", "energy_above_hull_meV_per_atom": 85, "magnetic_order": "none"}, "notes_on_the_results": {"notes": ["The electrons' response keeps r²SCAN's own gap, which is about 3.6 eV on its k-mesh, though a mesh can miss the band edges. The cell is clamped, as above its acoustic resonances, so the part that a piezoelectric strain adds is left out.", "The product n³r is largest for about the same light and field as r.", "The ratio of n³r to the clamped permittivity along the field is largest for about the same light and field as r."]}, "run_times": {"this_property": ["r²SCAN DFPT Raman tensors and χ⁽²⁾ with their ground state (16 atoms, 3×3×3 k-mesh, 100-point k-mesh for the density and further k-points of its own for the field's response): 81 s on 16 vCPUs (AMD EPYC).", "r²SCAN DFPT Γ-point phonons, permittivity and Born charges with their ground state (16 atoms, 48 k-points, further k-points of its own for the field's response): 43 s on 16 vCPUs (AMD EPYC).", "Together these used 33 vCPU-minutes."]}}